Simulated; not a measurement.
{"material": "amorphous In₄₈Mg₂₄Ga₂₀Zn₈ oxide", "family": "amorphous oxide semiconductors", "design": {"base": "In", "second": "Zn", "second_percent": 8, "third": "Ga", "third_percent": 20, "fourth": "Mg", "fourth_percent": 24}, "nominal_atomic_percent": {"Ga": 8.55, "In": 20.51, "Mg": 10.26, "O": 57.26, "Zn": 3.42}, "method": "One cell of this glass, which learned potentials quenched from the melt and DFT then relaxed. One cell's values scatter about the glass's. Springs kept the hot anions from pairing. So fast a quench leaves more disorder than a real glass has, and the composition may really crystallise or unmix. VASP then calculated the cells in r²SCAN+rVV10 at one k-point, without spin. A cell counts as relaxed if no force is over 0.15 eV/Å. A learned potential proposes how the ions follow a strain or a field, and directions in which it slides are pinned. That can leave one cell's modulus a fifth too high. The moduli are Voigt's averages, an upper bound. Neighbours are counted within 1.32 times the cation's usual distance to its three nearest anions, and their means are over the cations. The mean bond length averages each kind of bond's median. The formation energy is from the elements' crystals and molecules, whose runs had their own cutoff and k-meshes, with no correction. The electrons' responses are plain r²SCAN's. The spectrum is of independent electrons on a finer mesh, with the empty bands raised by HSE06's shift. Tauc's line is fitted where α is 30,000 to 200,000 per cm, and no gap is given where it ends well below the cells' lowest transitions. The index is at 633 nm, from ε∞ in a finite field, with that spectrum's dispersion.", "check_against_measurements": {"summary": "Against measurements on dense films and bulk glasses of oxides and oxynitrides, this method's mean error, and its root-mean-square error in a change, were: density 1% low and 5% (45 cases); Young's modulus 18% low and 21% (29 cases); index 1% high and 3% (34 cases); dielectric constant κ 3% low and 37% (76 cases); Tauc gap 13% low and 23% (31 cases, and 1 with no value). Over amorphous materials of all sorts, they were 1% high and 2% for 50 bond lengths, and 1% high and 13% for 53 coordination numbers. No formation energy or thermal conductivity was compared.", "properties": {"density": {"bar": "met", "least_change_taken_as_resolved": "12%"}, "Young's modulus": {"bar": "missed, with an error in a change of 21% (23% among films), against a bar of 11% and 64% for predicting no change", "least_change_taken_as_resolved": "26%"}, "refractive index": {"bar": "missed, with an error in a change of 4.1% among films, against a bar of 3.5% and 19% for predicting no change", "least_change_taken_as_resolved": "7%"}, "dielectric constant κ": {"bar": "missed, with an error in a change of 37% (45% among films), against a bar of 15% and 90% for predicting no change", "least_change_taken_as_resolved": "57%"}, "mean bond length": {"bar": "missed, with an error in a change of 2.7% among films, against a bar of 2% and 22% for predicting no change", "least_change_taken_as_resolved": "4%"}, "mean coordination number": {"bar": "missed, with an error in a change of 13% (15% among films), against a bar of 10% and 69% for predicting no change", "least_change_taken_as_resolved": "17%"}}}, "atoms_in_the_cell": {"Ga": 9, "In": 21, "Mg": 10, "O": 58, "Zn": 3}, "density_g_per_cm3": 5.764, "youngs_modulus_gpa": 114.362, "mean_coordination": 4.93, "mean_bond_length_angstrom": 2.06, "formation_energy_ev_per_atom": -2.04, "bulk_modulus_gpa": 112.214, "shear_modulus_gpa": 42.989, "failures": [], "structure_from_the_learned_potential": {"cubic_cell_side_angstrom": 10.864, "positions_angstrom": {"Ga": [[2.846, 4.787, 3.756], [5.359, 8.753, 1.283], [0.593, 8.289, 0.934], [1.088, 6.315, 9.414], [2.142, 1.437, 3.823], [5.802, 5.595, 2.386], [5.327, 5.733, 5.627], [7.475, 0.223, 0.234], [9.575, 0.8, 6.993]], "In": [[2.499, 7.193, 6.283], [9.229, 5.632, 0.721], [7.799, 2.598, 2.22], [10.603, 9.851, 4.832], [10.83, 10.721, 9.904], [3.051, 10.55, 0.008], [1.115, 3.009, 8.85], [2.65, 9.037, 3.364], [0.083, 6.369, 3.632], [4.405, 2.866, 1.411], [6.545, 4.831, 9.958], [2.696, 10.314, 7.168], [3.46, 5.974, 0.351], [8.383, 8.185, 9.938], [10.583, 3.028, 4.785], [9.844, 5.25, 7.551], [9.014, 2.481, 9.906], [8.257, 8.568, 2.572], [6.841, 3.137, 7.225], [5.04, 8.136, 8.793], [8.175, 6.127, 4.888]], "Mg": [[6.727, 10.783, 7.877], [7.696, 8.518, 6.618], [10.606, 0.455, 2.192], [0.891, 3.568, 1.481], [5.25, 0.309, 2.719], [3.853, 4.658, 8.419], [5.093, 0.662, 5.799], [10.514, 8.278, 7.376], [3.139, 2.7, 6.173], [7.857, 0.561, 4.725]], "O": [[10.189, 8.87, 9.258], [1.128, 9.008, 6.178], [1.816, 7.392, 10.733], [8.13, 3.747, 0.498], [7.453, 0.945, 9.428], [9.478, 7.797, 4.195], [1.28, 10.598, 3.524], [1.924, 10.847, 9.078], [2.294, 4.925, 9.693], [3.714, 1.657, 10.74], [7.285, 9.269, 0.593], [3.704, 1.615, 2.869], [10.716, 1.079, 5.601], [4.823, 6.187, 9.417], [7.491, 6.342, 2.792], [0.594, 2.161, 2.851], [6.57, 10.02, 5.905], [6.423, 1.219, 1.361], [4.742, 7.054, 1.664], [9.154, 10.391, 3.356], [10.618, 5.05, 2.072], [4.608, 5.396, 3.931], [9.323, 9.82, 6.632], [8.227, 4.032, 8.546], [6.432, 7.23, 5.589], [6.236, 9.237, 2.929], [3.026, 0.785, 5.535], [2.932, 2.858, 8.035], [8.945, 6.993, 6.925], [8.702, 2.339, 3.983], [1.185, 7.85, 2.596], [5.069, 2.671, 6.139], [10.267, 1.335, 8.587], [6.852, 4.606, 5.667], [6.982, 8.82, 8.455], [2.703, 4.436, 1.904], [9.657, 7.838, 1.022], [6.121, 1.117, 4.179], [1.893, 6.122, 4.564], [10.23, 5.745, 9.692], [0.172, 2.868, 10.641], [4.667, 9.254, 10.474], [3.731, 8.492, 4.957], [7.562, 6.46, 10.641], [3.885, 9.889, 1.925], [9.948, 5.024, 5.006], [3.352, 8.427, 7.75], [5.157, 4.67, 0.702], [6.111, 3.704, 2.735], [7.838, 1.372, 6.698], [2.12, 3.293, 4.643], [9.302, 0.717, 0.566], [3.879, 5.566, 6.681], [5.478, 3.484, 8.81], [0.951, 10.138, 0.796], [0.062, 3.574, 7.13], [4.753, 0.271, 7.784], [0.865, 6.652, 7.627]], "Zn": [[5.598, 8.797, 4.735], [4.371, 1.787, 8.92], [5.882, 3.025, 4.463]]}}, "structure_relaxed_by_dft": {"cubic_cell_side_angstrom": 10.827, "positions_angstrom": {"Ga": [[2.838, 4.768, 3.733], [5.345, 8.73, 1.267], [0.594, 8.263, 0.916], [1.072, 6.293, 9.386], [2.131, 1.417, 3.804], [5.799, 5.576, 2.363], [5.306, 5.713, 5.613], [7.418, 0.216, 0.216], [9.551, 0.805, 6.962]], "In": [[2.484, 7.158, 6.281], [9.171, 5.602, 0.756], [7.791, 2.541, 2.215], [10.563, 9.802, 4.806], [10.784, 10.688, 9.874], [3.029, 10.512, 0.007], [1.126, 2.948, 8.83], [2.649, 8.984, 3.361], [0.087, 6.35, 3.626], [4.431, 2.842, 1.388], [6.523, 4.817, 9.916], [2.683, 10.273, 7.133], [3.447, 5.956, 0.347], [8.369, 8.122, 9.894], [10.56, 3.02, 4.764], [9.819, 5.22, 7.525], [8.972, 2.487, 9.869], [8.231, 8.549, 2.558], [6.812, 3.127, 7.201], [5.032, 8.122, 8.749], [8.151, 6.113, 4.887]], "Mg": [[6.718, 10.749, 7.842], [7.672, 8.491, 6.599], [10.57, 0.451, 2.183], [0.9, 3.552, 1.467], [5.218, 0.304, 2.713], [3.835, 4.635, 8.396], [5.083, 0.663, 5.77], [10.474, 8.25, 7.354], [3.126, 2.689, 6.144], [7.835, 0.552, 4.711]], "O": [[10.175, 8.829, 9.238], [1.124, 8.969, 6.159], [1.837, 7.398, 10.673], [8.085, 3.726, 0.506], [7.413, 0.965, 9.38], [9.454, 7.789, 4.198], [1.27, 10.54, 3.501], [1.906, 0.011, 9.034], [2.278, 4.896, 9.666], [3.658, 1.663, 10.7], [7.264, 9.224, 0.58], [3.704, 1.626, 2.863], [10.704, 1.064, 5.573], [4.814, 6.17, 9.364], [7.492, 6.331, 2.778], [0.588, 2.15, 2.826], [6.56, 9.996, 5.887], [6.351, 1.223, 1.335], [4.721, 7.038, 1.666], [9.11, 10.37, 3.335], [10.583, 5.015, 2.081], [4.606, 5.369, 3.911], [9.288, 9.783, 6.613], [8.196, 4.032, 8.512], [6.411, 7.215, 5.579], [6.218, 9.22, 2.922], [3.023, 0.775, 5.506], [2.934, 2.838, 8.002], [8.9, 6.968, 6.925], [8.679, 2.331, 3.994], [1.189, 7.809, 2.576], [5.052, 2.661, 6.111], [10.218, 1.328, 8.568], [6.837, 4.592, 5.65], [6.978, 8.804, 8.431], [2.695, 4.428, 1.885], [9.621, 7.809, 1.031], [6.113, 1.118, 4.15], [1.897, 6.113, 4.554], [10.16, 5.76, 9.679], [0.159, 2.852, 10.612], [4.669, 9.26, 10.42], [3.718, 8.488, 4.98], [7.504, 6.442, 10.638], [3.859, 9.857, 1.917], [9.917, 5.011, 5.002], [3.312, 8.391, 7.757], [5.14, 4.658, 0.685], [6.131, 3.693, 2.711], [7.809, 1.371, 6.671], [2.092, 3.282, 4.63], [9.24, 0.728, 0.584], [3.852, 5.529, 6.658], [5.455, 3.459, 8.788], [0.941, 10.121, 0.797], [0.068, 3.538, 7.108], [4.744, 0.253, 7.745], [0.841, 6.612, 7.588]], "Zn": [[5.582, 8.776, 4.721], [4.359, 1.762, 8.894], [5.86, 3.028, 4.433]]}}, "run_times": ["melt and quench on the learned potential PET-MAD-S 1.6 (with VASP's single points, to correct its pressure), 6 runs (98 to 103 atoms): 2,313 to 4,298 s each on 16 vCPUs (AMD EPYC, Intel Xeon).", "r²SCAN+rVV10 relaxation in VASP, 6 runs (98 to 103 atoms): 1,532 to 5,683 s each on 16 vCPUs (AMD EPYC, Intel Xeon).", "r²SCAN response to a field in VASP, 4 runs (98 to 103 atoms): 946 to 2,300 s each on 16 vCPUs (AMD EPYC, Intel Xeon).", "r²SCAN+rVV10 force constants in VASP, 4 runs (98 to 103 atoms): 642 to 2,082 s each on 16 vCPUs (AMD EPYC, Intel Xeon).", "r²SCAN+rVV10 elastic constants in VASP, 5 runs (98 to 101 atoms): 1,164 to 3,943 s each on 16 vCPUs (AMD EPYC, Intel Xeon).", "HSE06 levels in VASP, 4 runs (98 to 103 atoms): 126 to 369 s each on 16 vCPUs (AMD EPYC, Intel Xeon).", "r²SCAN optical spectrum in VASP, 4 runs (98 to 103 atoms): 647 to 1,823 s each on 16 vCPUs (AMD EPYC, Intel Xeon).", "r²SCAN+rVV10 elastic constants in VASP, with no result: 5,227 s on 16 vCPUs (AMD EPYC)."]}